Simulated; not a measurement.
{"material": "amorphous Zn₄₆Ge₂₉Sn₂₅ oxide", "nominal_atomic_percent": {"Ge": 11.42, "O": 60.63, "Sn": 9.84, "Zn": 18.11}, "how_its_cells_were_made": "The learned potential PET-MAD-S 1.6 cooled 6 melts of about 100 atoms (starting temperature 3200 to 3900 K) at 70 to 86 K/ps, with its pressure corrected to DFT's, to 45% of their starting temperature, and then to 300 K in a few ps. VASP, in r²SCAN+rVV10 without spin, then relaxed each glass's atoms and volume at 0 K. Springs kept the hot anions from pairing. So fast a quench leaves more disorder than a real glass has, and the composition may really crystallise or unmix.", "cell": "Number 6 of 6. One cell's values scatter about the glass's.", "atoms_in_the_cell": {"Ge": 12, "O": 60, "Sn": 9, "Zn": 18}, "structure": {"method": "A learned potential's quench, last relaxed in r²SCAN+rVV10 by our DFT code.", "cubic_cell_side_angstrom": 10.582, "positions_angstrom": {"Ge": [[3.46, 1.86, 8.68], [3.29, 7.75, 2.52], [5.81, 6.26, 7.51], [10.25, 1.82, 6.12], [6.31, 1.07, 9.62], [10.46, 9.05, 6.07], [1.66, 4.64, 9.54], [8.86, 3.07, 3.07], [5.72, 2.56, 3.93], [8.8, 8.61, 3.44], [0.39, 0.13, 2.47], [7.85, 6.9, 10.13]], "O": [[0.44, 4.97, 4.95], [1.42, 0.38, 1.05], [10.42, 3.93, 2.56], [0.01, 7.38, 5.56], [0.5, 0.19, 6.38], [7.45, 2.37, 9.4], [9.72, 1.38, 2.32], [6.82, 0.2, 0.45], [7.99, 7.62, 4.81], [2.62, 2.99, 2.33], [7.2, 9.17, 2.92], [2.57, 3.4, 8.5], [3.07, 4.15, 4.99], [9.63, 9.75, 4.56], [8.62, 5.17, 9.52], [9.23, 8.92, 7.39], [1.24, 8.59, 10.29], [4.28, 6.68, 8.39], [9.7, 7.11, 2.99], [4.52, 1.31, 3.99], [5.49, 7.92, 6.51], [1.66, 0.39, 3.59], [6.3, 10.47, 8.33], [9.83, 9.4, 1.97], [8.64, 1.04, 6.73], [6.32, 2.43, 5.6], [2.99, 5.05, 10.54], [3.82, 1.76, 6.99], [7.25, 1.94, 3.16], [1.65, 8.36, 2.47], [3.55, 9.82, 5.95], [9.31, 2.39, 4.7], [0.94, 5.52, 8.19], [1.25, 8.61, 7.46], [0.42, 3.49, 10.21], [8.54, 5.13, 6.44], [8.3, 3.23, 1.28], [8.17, 6.12, 1.16], [7.09, 7.22, 8.44], [5.23, 4.09, 3.28], [5.72, 6.66, 3.54], [6.57, 10.14, 5.43], [5.68, 5.38, 5.95], [1.31, 2.35, 5.37], [3.93, 9.25, 8.91], [0.54, 5.9, 0.55], [6.4, 7.88, 0.18], [3.05, 6.83, 5.78], [8.08, 4.62, 3.65], [3.74, 7.91, 0.8], [9.91, 0.39, 9.57], [3.16, 6.01, 2.9], [4.2, 10.58, 1.17], [6.18, 4.63, 8.2], [4.38, 8.85, 3.37], [5.56, 4.97, 0.71], [4.82, 2.0, 9.77], [10.31, 2.85, 7.56], [9.33, 7.95, 10.18], [2.28, 0.75, 9.31]], "Sn": [[9.61, 4.63, 0.7], [10.46, 9.15, 8.96], [2.88, 9.72, 10.58], [0.19, 7.68, 1.28], [4.31, 5.63, 4.56], [3.44, 8.28, 7.17], [6.05, 8.37, 4.54], [9.23, 5.94, 4.75], [1.47, 3.71, 3.78]], "Zn": [[1.34, 6.13, 6.29], [4.47, 6.38, 10.35], [9.7, 4.77, 7.89], [4.97, 0.6, 5.92], [7.8, 1.01, 4.91], [2.21, 0.43, 5.43], [7.0, 3.96, 6.51], [3.25, 1.06, 2.5], [9.02, 1.75, 8.52], [6.67, 4.11, 9.95], [0.74, 1.59, 10.27], [7.64, 9.9, 7.05], [8.16, 1.13, 1.29], [3.86, 4.29, 1.58], [5.77, 9.34, 1.49], [5.8, 8.71, 9.11], [6.69, 5.44, 2.33], [2.58, 3.31, 6.58]]}}, "density": {"method": "The volume that VASP's r²SCAN+rVV10 gave after the learned potential's quench.", "known_error": "It was 4% from the measured density (root mean square) in 45 oxide glasses and dense films.", "g_per_cm3": 5.71}, "thermal_conductivity": {"method": "Calculated by the harmonic theory of Allen and Feldman, in r²SCAN+rVV10 without spin, by our plane-wave PAW DFT code. That relaxed the cell's atoms again at its volume, to 0.003 eV/Å, and found its force constants by perturbation theory, at 500 eV and Γ. They were interpolated to 4×4×4 wavevectors, with the long-ranged forces of the Born charges. A mode's diffusivity sums its couplings to the others by the heat flux, and we gave that sum's delta function a Gaussian's standard deviation of 1.1 meV, which is four spacings of the lower half of the modes. The modes have Bose–Einstein statistics, and the structure is frozen at every temperature. Anharmonicity, the long free paths of sound waves, any electrons' heat and a film's interfaces are left out.", "known_error": "It usually reads low, and it failed its check on films. For about 55 bulk oxide glasses at room temperature, it gave a median 0.8 of the measured value, and 0.65 to 1.1 for eight in ten. About a quarter of those were measured as diffusivities, which we multiplied by our own heat capacities. For 19 oxide and nitride films the median was 0.8 too, but that range was 0.5 to 1.6, and it predicted the changes between one laboratory's films no better than assuming none. In–Zn and In–Ga–Zn oxides read 0.45 to 0.75, and no oxide of Hf or Zr could be checked. Other temperatures are nearly unchecked, and the cold values can be much lower still, as Si₃N₄'s was at 100 K.", "at_300_k_w_per_m_k": 0.791, "along_x_y_and_z_at_300_k_w_per_m_k": [0.851, 0.72, 0.803], "by_temperature_w_per_m_k": {"100 K": 0.449, "150 K": 0.588, "200 K": 0.681, "250 K": 0.746, "300 K": 0.791, "400 K": 0.848, "500 K": 0.879, "600 K": 0.898}}, "dielectric_response": {"method": "Perturbation theory in r²SCAN+rVV10 by our DFT code, on a shifted 2×2×2 mesh, with the ions' part from the harmonic modes at Γ. One soft mode can dominate that part in a cell.", "known_error": "These weren't themselves checked against measurements. In 356 oxide cells both constants were a median 2% above those of a method in VASP, whose static constant erred by about 25% against measured oxides. That one was 1.6 to 1.8 times too high for five of nine films with much La or Zr, and only 0.4 to 0.6 of the four highest measured constants, those of Nb₂O₅, SrTa₂O₆, LaLuO₃ and a bismuth borate.", "electronic_dielectric_constant": 3.9, "static_dielectric_constant": 12.5, "mean_born_charges_e": {"Ge": 3.55, "O": -1.98, "Sn": 4.05, "Zn": 2.21}}, "run_times": ["r²SCAN+rVV10 relaxation, perturbation theory with a field and Allen–Feldman sums in our DFT code (99 atoms): 602 s on 16 vCPUs (AMD EPYC)."]}